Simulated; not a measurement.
{"material": "monolayer HfSe₂ on W(110)", "family": "contacts to monolayer semiconductors", "design": {"channel": "HfSe2", "contact": "W", "face": null}, "system": "monolayer HfSe₂ on W(110)", "channel": "HfSe₂", "contact": "W", "contact_structure": "bcc", "contact_face": "(110)", "method": "One unstrained sheet on a slab of the contact, relaxed in r²SCAN+rVV10 by our DFT code, with 0.1 eV of Gaussian smearing, from a structure that the learned potential PET-MAD had chosen and relaxed. The free sheet's HSE06 band edges, with spin–orbit shifts from r²SCAN in VASP, are placed by the electrostatic potential at the sheet's innermost atoms. The values are the cells' weighted mean.", "check_against_measurements": {"summary": "Against published spectra of 18 monolayers on clean conductors (such as those of Bruix et al.), hole barriers were 0.20 eV off (root mean square, and 0.64 at worst), and the change from one channel to another 0.13 eV off, while three monolayer transistors' electron barriers (Xing et al. and Liu et al.) were 0.16 to 0.63 eV under the calculated ones. The change from one contact to another is much less sure: in those spectra it was 0.23 eV off, no better than predicting no change (0.20), and in devices, mostly of thicker flakes that were calculated as one sheet, it was 0.34 eV off against 0.42, a gain that rests on one laboratory's series, with only 5 of 14 large calculated changes measured at half their size or more. One more measured contact gave no result, as its relaxation didn't settle. A later comparison, with one spectrum each of MoSSe, WSSe, PtTe₂, phosphorene, arsenene and PbI₂ (such as that of Sakano et al.), was worse: their hole barriers were 0.38 eV off (0.73 for phosphorene), and a change of channel 0.41 eV, against 0.73 for predicting none. Beyond those, only the dichalcogenides of Mo and W, PtSe₂, InSe and GaSe were compared. The other properties, the metallic compounds and most of the other contacts weren't.", "properties": {"electron barrier": {"bar": "missed, with an error of 0.23 eV in a change of contact in spectra, against 0.20 for predicting no change, though it met the bar in devices and, over all the spectra, for a change of channel", "least_change_taken_as_resolved": "0.45 eV"}, "hole barrier": {"bar": "missed, with an error of 0.23 eV in a change of contact in spectra, against 0.20 for predicting no change, though it met the bar in devices and, over all the spectra, for a change of channel", "least_change_taken_as_resolved": "0.45 eV"}}, "failed": {"a barrier's change between two contacts, against spectra": "an error in a change of 0.23 eV, against a bar of 0.40 and 0.20 for predicting no change, though it beat that against devices"}}, "limits": "This is an ideal, clean and static contact to an undoped sheet, unlike a metal that is evaporated straight onto one. The free sheet's edges are moved rigidly, which leaves out the contact's screening of the gap and the mixing of their states. Barriers read from transistors can be far lower. Only pure Fe, Co and Ni have spin, and no charge density wave is looked for, though a contact's free top layer can relax into one. The sheet can shift one thin slab's work function by up to about 0.3 eV.", "caution": "Some of these results are doubtful; see the notes after them.", "definitions": "The electron barrier is the sheet's conduction edge less the Fermi level, and the hole barrier the Fermi level less its valence edge. The spacing is between the two facing planes of atoms. The work of separation parts the two without letting either relax.", "free_sheet": {"structure": "1T", "lattice_A": [3.754, 3.754], "ionisation_energy_eV": 5.908, "electron_affinity_eV": 4.772}, "values": {"electron_barrier_eV": 0.25, "hole_barrier_eV": 0.886, "work_function_of_slab_underside_eV": 4.984, "vacuum_level_change_on_adding_sheet_eV": -0.184, "rigid_work_of_separation_J_per_m2": 1.337, "spacing_between_outer_planes_A": 2.427}, "cells": [{"contact_thickness": "4 planes", "contact_strains": [0.0285, -0.0202], "area_A2": 85.45, "weight": 0.5, "values": {"electron_barrier_eV": 0.251, "hole_barrier_eV": 0.885, "work_function_of_slab_underside_eV": 5.006, "vacuum_level_change_on_adding_sheet_eV": -0.207, "rigid_work_of_separation_J_per_m2": 1.348, "spacing_between_outer_planes_A": 2.425}, "largest_force_eV_per_A": 0.023, "structure_from_learned_potential": {"cell_A": [[-0.0, 6.503, 0.0], [-13.141, -3.251, 0.0], [0.0, 0.0, 26.338]], "symbols": ["Hf", "Se", "Se", "Hf", "Se", "Se", "Hf", "Se", "Se", "Hf", "Se", "Se", "Hf", "Se", "Se", "Hf", "Se", "Se", "Hf", "Se", "Se", "W", "W", "W", "W", "W", "W", "W", "W", "W", "W", "W", "W", "W", "W", "W", "W", "W", "W", "W", "W", "W", "W", "W", "W", "W", "W", "W", "W", "W", "W", "W", "W", "W", "W", "W", "W", "W", "W", "W", "W", "W", "W", "W", "W", "W", "W", "W", "W"], "positions_A": [[-24.433, 2.764, 17.806], [-24.374, 5.021, 19.189], [-22.745, 3.875, 15.99], [-20.725, 2.806, 17.44], [-20.612, 4.956, 18.984], [-18.746, 3.829, 15.879], [-22.548, 6.08, 17.568], [-22.437, 8.202, 19.157], [-20.698, 7.084, 15.878], [-16.894, 2.834, 17.571], [-17.003, 4.956, 19.157], [-14.963, 3.967, 16.026], [-18.719, 6.055, 17.436], [-18.827, 8.206, 18.982], [-16.695, 7.131, 15.993], [-13.15, 2.832, 17.666], [-13.147, 4.925, 19.338], [-11.341, 3.961, 16.022], [-15.004, 6.018, 17.81], [-15.064, 8.276, 19.191], [-13.149, 7.062, 16.156], [-2.21, 4.844, 13.54], [-13.142, 0.033, 13.587], [-4.366, 3.264, 13.579], [-2.175, 1.583, 13.553], [-0.002, 0.006, 13.608], [-8.745, 3.255, 13.567], [-6.542, 1.605, 13.57], [-4.4, 0.005, 13.569], [-10.932, 1.593, 13.54], [-8.778, 0.012, 13.579], [-6.6, -1.649, 13.571], [-10.968, -1.669, 13.554], [-2.19, 0.0, 11.389], [-13.141, 1.626, 11.389], [-4.38, 4.877, 11.389], [-2.19, 3.252, 11.389], [-13.141, -1.626, 11.389], [-8.76, -1.626, 11.389], [-6.57, 3.252, 11.389], [-4.38, 1.626, 11.389], [-10.95, 3.252, 11.389], [-8.76, 1.626, 11.389], [-6.57, 0.0, 11.389], [-10.95, 0.0, 11.389], [-2.19, 1.626, 9.152], [-13.141, 3.252, 9.152], [-4.38, 0.0, 9.152], [-2.19, 4.877, 9.152], [-13.141, 0.0, 9.152], [-8.76, 0.0, 9.152], [-6.57, 4.877, 9.152], [-4.38, 3.252, 9.152], [-10.95, -1.626, 9.152], [-8.76, 3.252, 9.152], [-6.57, 1.626, 9.152], [-10.95, 1.626, 9.152], [-2.19, 3.252, 7.0], [-13.141, -1.626, 7.0], [-4.38, 1.626, 7.0], [-2.19, 0.0, 7.0], [-13.141, 1.626, 7.0], [-8.76, 1.626, 7.0], [-6.57, 0.0, 7.0], [-4.38, 4.877, 7.0], [-10.95, 0.0, 7.0], [-8.76, -1.626, 7.0], [-6.57, 3.252, 7.0], [-10.95, 3.252, 7.0]]}, "structure_after_dft": {"cell_A": [[-0.0, 6.503, 0.0], [-13.141, -3.251, 0.0], [0.0, 0.0, 26.338]], "symbols": ["Hf", "Se", "Se", "Hf", "Se", "Se", "Hf", "Se", "Se", "Hf", "Se", "Se", "Hf", "Se", "Se", "Hf", "Se", "Se", "Hf", "Se", "Se", "W", "W", "W", "W", "W", "W", "W", "W", "W", "W", "W", "W", "W", "W", "W", "W", "W", "W", "W", "W", "W", "W", "W", "W", "W", "W", "W", "W", "W", "W", "W", "W", "W", "W", "W", "W", "W", "W", "W", "W", "W", "W", "W", "W", "W", "W", "W", "W"], "positions_A": [[-24.464, 3.06, 17.87], [-24.343, 5.313, 19.234], [-22.831, 4.162, 15.965], [-20.738, 3.104, 17.28], [-20.562, 5.204, 18.882], [-18.659, 4.054, 15.853], [-22.55, 6.35, 17.592], [-22.398, 8.509, 19.102], [-20.767, 7.306, 15.852], [-16.882, 3.099, 17.595], [-17.034, 5.257, 19.106], [-14.938, 4.267, 16.108], [-18.691, 6.354, 17.282], [-18.87, 8.454, 18.883], [-16.598, 7.414, 15.967], [-13.146, 3.066, 17.691], [-13.144, 5.173, 19.38], [-11.354, 4.265, 16.106], [-14.968, 6.312, 17.874], [-15.086, 8.564, 19.236], [-13.147, 7.34, 16.161], [-2.193, 4.854, 13.554], [-13.142, 0.047, 13.596], [-4.382, 3.285, 13.602], [-2.177, 1.585, 13.575], [0.0, -0.008, 13.59], [-8.764, 3.26, 13.571], [-6.559, 1.614, 13.564], [-4.378, 0.007, 13.571], [-10.947, 1.603, 13.554], [-8.76, 0.034, 13.602], [-6.581, -1.638, 13.564], [-10.962, -1.666, 13.574], [-2.19, 0.0, 11.398], [-13.141, 1.626, 11.398], [-4.38, 4.877, 11.398], [-2.19, 3.252, 11.398], [-13.141, -1.626, 11.398], [-8.76, -1.626, 11.398], [-6.57, 3.252, 11.398], [-4.38, 1.626, 11.398], [-10.95, 3.252, 11.398], [-8.76, 1.626, 11.398], [-6.57, 0.0, 11.398], [-10.95, 0.0, 11.398], [-2.19, 1.626, 9.16], [-13.141, 3.252, 9.16], [-4.38, 0.0, 9.16], [-2.19, 4.877, 9.16], [-13.141, 0.0, 9.16], [-8.76, 0.0, 9.16], [-6.57, 4.877, 9.16], [-4.38, 3.252, 9.16], [-10.95, -1.626, 9.16], [-8.76, 3.252, 9.16], [-6.57, 1.626, 9.16], [-10.95, 1.626, 9.16], [-2.19, 3.252, 6.996], [-13.141, -1.626, 6.996], [-4.38, 1.626, 6.996], [-2.19, 0.0, 6.996], [-13.141, 1.626, 6.996], [-8.76, 1.626, 6.996], [-6.57, 0.0, 6.996], [-4.38, 4.877, 6.996], [-10.95, 0.0, 6.996], [-8.76, -1.626, 6.996], [-6.57, 3.252, 6.996], [-10.95, 3.252, 6.996]]}}, {"contact_thickness": "5 planes", "contact_strains": [0.0285, -0.0202], "area_A2": 85.45, "weight": 0.5, "values": {"electron_barrier_eV": 0.25, "hole_barrier_eV": 0.886, "work_function_of_slab_underside_eV": 4.961, "vacuum_level_change_on_adding_sheet_eV": -0.161, "rigid_work_of_separation_J_per_m2": 1.327, "spacing_between_outer_planes_A": 2.429}, "largest_force_eV_per_A": 0.022, "structure_from_learned_potential": {"cell_A": [[-0.0, 6.503, 0.0], [-13.141, -3.251, 0.0], [0.0, 0.0, 28.581]], "symbols": ["Hf", "Se", "Se", "Hf", "Se", "Se", "Hf", "Se", "Se", "Hf", "Se", "Se", "Hf", "Se", "Se", "Hf", "Se", "Se", "Hf", "Se", "Se", "W", "W", "W", "W", "W", "W", "W", "W", "W", "W", "W", "W", "W", "W", "W", "W", "W", "W", "W", "W", "W", "W", "W", "W", "W", "W", "W", "W", "W", "W", "W", "W", "W", "W", "W", "W", "W", "W", "W", "W", "W", "W", "W", "W", "W", "W", "W", "W", "W", "W", "W", "W", "W", "W", "W", "W", "W", "W", "W", "W"], "positions_A": [[-24.431, 2.769, 20.051], [-24.372, 5.026, 21.434], [-22.741, 3.879, 18.236], [-20.723, 2.808, 19.686], [-20.613, 4.96, 21.23], [-18.744, 3.833, 18.125], [-22.546, 6.086, 19.813], [-22.435, 8.207, 21.403], [-20.695, 7.087, 18.123], [-16.891, 2.836, 19.816], [-17.001, 4.959, 21.403], [-14.962, 3.97, 18.27], [-18.718, 6.058, 19.684], [-18.824, 8.21, 21.229], [-16.696, 7.134, 18.237], [-13.146, 2.837, 19.909], [-13.146, 4.93, 21.581], [-11.338, 3.966, 18.266], [-15.004, 6.022, 20.053], [-15.06, 8.28, 21.434], [-13.147, 7.065, 18.401], [-2.21, 4.843, 15.782], [-13.142, 0.034, 15.83], [-4.366, 3.263, 15.82], [-2.175, 1.583, 15.795], [-0.003, 0.007, 15.849], [-8.744, 3.256, 15.809], [-6.542, 1.604, 15.811], [-4.401, 0.004, 15.811], [-10.933, 1.595, 15.78], [-8.779, 0.013, 15.822], [-6.601, -1.648, 15.812], [-10.968, -1.667, 15.795], [-2.19, 0.0, 13.633], [-13.141, 1.626, 13.633], [-4.38, 4.877, 13.633], [-2.19, 3.252, 13.633], [-13.141, -1.626, 13.633], [-8.76, -1.626, 13.633], [-6.57, 3.252, 13.633], [-4.38, 1.626, 13.633], [-10.95, 3.252, 13.633], [-8.76, 1.626, 13.633], [-6.57, 0.0, 13.633], [-10.95, 0.0, 13.633], [-2.19, 1.626, 11.388], [-13.141, 3.252, 11.388], [-4.38, 0.0, 11.388], [-2.19, 4.877, 11.388], [-13.141, 0.0, 11.388], [-8.76, 0.0, 11.388], [-6.57, 4.877, 11.388], [-4.38, 3.252, 11.388], [-10.95, -1.626, 11.388], [-8.76, 3.252, 11.388], [-6.57, 1.626, 11.388], [-10.95, 1.626, 11.388], [-2.19, 3.252, 9.152], [-13.141, -1.626, 9.152], [-4.38, 1.626, 9.152], [-2.19, 0.0, 9.152], [-13.141, 1.626, 9.152], [-8.76, 1.626, 9.152], [-6.57, 0.0, 9.152], [-4.38, 4.877, 9.152], [-10.95, 0.0, 9.152], [-8.76, -1.626, 9.152], [-6.57, 3.252, 9.152], [-10.95, 3.252, 9.152], [-2.19, 4.877, 7.0], [-13.141, 0.0, 7.0], [-4.38, 3.252, 7.0], [-2.19, 1.626, 7.0], [-13.141, -3.252, 7.0], [-8.76, 3.252, 7.0], [-6.57, 1.626, 7.0], [-4.38, 0.0, 7.0], [-10.95, 1.626, 7.0], [-8.76, 0.0, 7.0], [-6.57, -1.626, 7.0], [-10.95, -1.626, 7.0]]}, "structure_after_dft": {"cell_A": [[-0.0, 6.503, 0.0], [-13.141, -3.251, 0.0], [0.0, 0.0, 28.581]], "symbols": ["Hf", "Se", "Se", "Hf", "Se", "Se", "Hf", "Se", "Se", "Hf", "Se", "Se", "Hf", "Se", "Se", "Hf", "Se", "Se", "Hf", "Se", "Se", "W", "W", "W", "W", "W", "W", "W", "W", "W", "W", "W", "W", "W", "W", "W", "W", "W", "W", "W", "W", "W", "W", "W", "W", "W", "W", "W", "W", "W", "W", "W", "W", "W", "W", "W", "W", "W", "W", "W", "W", "W", "W", "W", "W", "W", "W", "W", "W", "W", "W", "W", "W", "W", "W", "W", "W", "W", "W", "W", "W"], "positions_A": [[-24.465, 3.07, 20.097], [-24.342, 5.319, 21.467], [-22.82, 4.168, 18.196], [-20.742, 3.103, 19.535], [-20.564, 5.21, 21.126], [-18.67, 4.061, 18.09], [-22.548, 6.354, 19.826], [-22.404, 8.511, 21.343], [-20.756, 7.314, 18.089], [-16.882, 3.102, 19.829], [-17.023, 5.259, 21.345], [-14.94, 4.271, 18.339], [-18.686, 6.352, 19.536], [-18.866, 8.46, 21.126], [-16.607, 7.419, 18.198], [-13.144, 3.069, 19.925], [-13.142, 5.178, 21.608], [-11.348, 4.271, 18.337], [-14.962, 6.32, 20.1], [-15.084, 8.57, 21.468], [-13.145, 7.351, 18.388], [-2.192, 4.856, 15.78], [-13.142, 0.05, 15.825], [-4.378, 3.288, 15.832], [-2.178, 1.588, 15.806], [0.0, -0.005, 15.814], [-8.763, 3.265, 15.801], [-6.56, 1.617, 15.793], [-4.38, 0.012, 15.8], [-10.949, 1.605, 15.78], [-8.762, 0.036, 15.831], [-6.58, -1.635, 15.792], [-10.962, -1.663, 15.805], [-2.19, 0.0, 13.633], [-13.141, 1.626, 13.633], [-4.38, 4.877, 13.633], [-2.19, 3.252, 13.633], [-13.141, -1.626, 13.633], [-8.76, -1.626, 13.633], [-6.57, 3.252, 13.633], [-4.38, 1.626, 13.633], [-10.95, 3.252, 13.633], [-8.76, 1.626, 13.633], [-6.57, 0.0, 13.633], [-10.95, 0.0, 13.633], [-2.19, 1.626, 11.403], [-13.141, 3.252, 11.403], [-4.38, 0.0, 11.403], [-2.19, 4.877, 11.403], [-13.141, 0.0, 11.403], [-8.76, 0.0, 11.403], [-6.57, 4.877, 11.403], [-4.38, 3.252, 11.403], [-10.95, -1.626, 11.403], [-8.76, 3.252, 11.403], [-6.57, 1.626, 11.403], [-10.95, 1.626, 11.403], [-2.19, 3.252, 9.163], [-13.141, -1.626, 9.163], [-4.38, 1.626, 9.163], [-2.19, 0.0, 9.163], [-13.141, 1.626, 9.163], [-8.76, 1.626, 9.163], [-6.57, 0.0, 9.163], [-4.38, 4.877, 9.163], [-10.95, 0.0, 9.163], [-8.76, -1.626, 9.163], [-6.57, 3.252, 9.163], [-10.95, 3.252, 9.163], [-2.19, 4.877, 7.011], [-13.141, 0.0, 7.011], [-4.38, 3.252, 7.011], [-2.19, 1.626, 7.011], [-13.141, -3.252, 7.011], [-8.76, 3.252, 7.011], [-6.57, 1.626, 7.011], [-4.38, 0.0, 7.011], [-10.95, 1.626, 7.011], [-8.76, 0.0, 7.011], [-6.57, -1.626, 7.011], [-10.95, -1.626, 7.011]]}}], "notes_on_the_results": {"notes": ["in the slab's own method the sheet's conduction edge lies at +0.08 eV from the Fermi level, so with 0.1 eV of smearing electrons enter that band and hold the Fermi level there; the electron barrier uses HSE06's edge with its spin–orbit shift, which lies at +0.17 eV from that one", "the sheet is chemically bound, by over 1 J/m², so mixed states may lie in its gap, and the barriers only say where the free sheet's edges would lie"]}, "run_times": ["starting structure from the learned potential PET-MAD, 2 runs (69 to 81 atoms): 47 to 53 s each on 16 vCPUs (AMD EPYC).", "r²SCAN+rVV10 relaxation in our DFT code, 2 runs (69 to 81 atoms): 596 to 963 s each on 16 vCPUs (AMD EPYC, Intel Xeon).", "r²SCAN+rVV10 single point in our DFT code, 2 runs (69 to 81 atoms): 144 to 149 s each on 60 vCPUs (AMD EPYC).", "r²SCAN+rVV10 single points on the whole and its two parts in our DFT code, 2 runs (69 to 81 atoms): 274 to 306 s each on 16 vCPUs (AMD EPYC, Intel Xeon)."]}